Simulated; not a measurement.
{"formula": "Ag2Cr2SnS6", "space_group": "C2/m", "property": "band gap and magnetic moments under pressure", "method": {"name": "r²SCAN, from cells of slightly less and more volume with the shape and atoms relaxed, at 0 K", "program": "dft", "known_error": "In our tests of r²SCAN on nine mostly stiff crystals without moments, the gap's dE/d ln V was on average 1.0 eV from the measured one and its dE/dP 7 meV per GPa, though a soft crystal's error per GPa can be many times that, and those tests say nothing of a magnet's slopes."}, "notes": ["The slopes leave out spin–orbit coupling, which can change them.", "The remaining notes are on the crystal's structure and ground state.", "r²SCAN can choose the wrong magnetic order, or give one to a crystal that really has none."], "caution": "Some of these results are doubtful; see the notes after them.", "structure": {"cell": {"a": 6.195, "b": 10.811, "c": 7.667, "beta": 106.62}, "sites": [["Ag", "4g", 0, 0.177, 0], ["Cr", "4h", 0, 0.3392, 0.5], ["Sn", "2c", 0, 0, 0.5], ["S", "4i", 0.4112, 0, 0.6828], ["S", "8j", 0.1118, 0.1767, 0.3201]], "relaxed_in": "r²SCAN", "starting_structure": "a calculated one from the Alexandria database"}, "values": {"gap_slope_with_pressure_meV_per_GPa": null, "gap_slope_with_log_volume_eV": null, "least_direct_gap_slope_with_log_volume_eV": null, "log_moment_slope_with_log_volume": null, "hydrostatic_bulk_modulus_GPa": null}, "ground_state": {"method": "r²SCAN", "program": "dft", "energy_above_hull_meV_per_atom": 41, "band_gap_eV": 1.85, "band_gap_with_spin_orbit_eV": 1.82, "magnetic_order": "antiferromagnetic"}, "notes_on_the_results": {"notes": ["Under pressure the cell shears or folds, by up to 6.1%, so no slope is given.", "Its elastic constants didn't settle whether the structure is mechanically stable, and these results are for it with its symmetry kept.", "The remaining notes are on the crystal's structure and ground state.", "In its magnetic order, a distortion strains the crystal by up to 1.9% and shifts atoms by up to 0.05 Å, which is averaged out in the structure that is given.", "Without a U, the gap in r²SCAN of a compound with moments on an open d shell can be several times too narrow."]}, "run_times": {"this_property": ["r²SCAN relaxation in a fixed cell, 7 runs (22 atoms, 90 k-points, spin-polarised): from 35 s (1 step) to 81 s (4 steps) on 16 vCPUs (AMD EPYC), summing to 7.4 min."]}}